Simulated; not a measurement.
{"formula": "PbCe2Cl2", "space_group": "P-3m1", "property": "magnetic ground state among collinear orders", "method": {"name": "r²SCAN+rVV10", "program": "dft", "known_error": "On compounds of Ce, Yb and the actinides in our tests, it told rightly whether a magnet has a net moment or is an antiferromagnet in 29 of 41, and gave moments to 30 of 43 that have no magnetic order. Its competing phases and elements may have used any of our builds. Put on one zero, their energies agreed within 0.13 meV per atom in nine of ten, but about one magnetic run in fifty ended in another state."}, "notes": ["The moments are spins alone, and a site's is that within a sphere whose radius is about 0.4 of its atom's shortest bond.", "The values with spin–orbit coupling rest on a further run, with no atom moved and the spins started along c. All the others leave it out. A small change in Ce's spin doesn't show that the coupling matters little.", "r²SCAN leaves the 4f electron of trivalent Ce at the Fermi level, which can make an insulator a metal. A partly filled 4f shell has several states in r²SCAN, and a calculation can end in one that is up to 0.1 eV per atom above the lowest.", "Beside the open 4f shell of trivalent Ce, Eu or Yb, the gap in r²SCAN+rVV10 usually opens at the 4f levels, and was 4 to 8 times too narrow in our tests on five oxides.", "With spin–orbit coupling a gap in r²SCAN+rVV10 is usually too narrow, so it needn't be nearer the real one than the gap without.", "The moment on Ce is the spin alone, without the orbital moment, which opposes the spin and is usually larger."], "caution": "Some of these results are doubtful; see the notes after them.", "structure": {"cell": {"a": 4.639, "c": 8.044}, "sites": [["Ce", "2d", "1/3", "2/3", 0.2248], ["Pb", "1a", 0, 0, 0], ["Cl", "2d", "1/3", "2/3", 0.6199]], "relaxed_in": "r²SCAN+rVV10", "starting_structure": "a guess, made by putting other elements into a structure that a learned potential had relaxed, and scaling its cell"}, "values": {"magnetic_order": "antiferromagnetic", "kind_of_order_is_decided_in_this_method": true, "net_moment_μB_per_formula_unit": 0.0, "site_moments_μB": {"Ce": [1.07, -1.07]}, "with_spin_orbit": {"sizes_of_spin_moments_μB": {"Ce": 1.06}}, "without_it_on_the_same_k_points": {"sizes_of_spin_moments_μB": {"Ce": 1.07}}, "list_of_orders_from_another_structure_or_filling": [{"order": "the ground state's order (spins opposed in 2/3 of the Ce–Ce pairs at 4.48 Å, 2/3 at 5.11 Å and 1/3 at 6.46 Å)", "energy_meV_per_magnetic_atom": -269}, {"order": "spins opposed in 2/3 of the Ce–Ce pairs at 4.48 Å, 2/3 at 5.11 Å and none at 6.46 Å", "energy_meV_per_magnetic_atom": -231}, {"order": "spins opposed in 1/3 of the Ce–Ce pairs at 4.48 Å, 1/3 at 5.11 Å and all at 6.46 Å", "energy_meV_per_magnetic_atom": -230}, {"order": "spins opposed in 1/3 of the Ce–Ce pairs at 4.48 Å, 2/3 at 5.11 Å and all at 6.46 Å", "energy_meV_per_magnetic_atom": -230}, {"order": "spins opposed in all of the Ce–Ce pairs at 4.48 Å, all at 5.11 Å and all at 6.46 Å", "energy_meV_per_magnetic_atom": -196}, {"order": "parallel spins", "energy_meV_per_magnetic_atom": 0}]}, "ground_state": {"method": "r²SCAN+rVV10", "program": "dft", "energy_above_hull_meV_per_atom": 22}, "notes_on_the_results": {"notes": ["By their coarse meshes of k-points, the list's energies can be several meV off.", "The crystal's relaxation moved far from the starting structure.", "The crystal's strongest bonds, judged by their lengths, formed layers before its relaxation, and now form a three-dimensional network.", "Spins are opposed in 2/3 of the Ce–Ce pairs at 4.50 Å and in 2/3 at 4.64 Å.", "This is the lowest state found from 19 collinear starts. The list's distances and energies, per Ce, are from rougher runs with fewer k-points, on the structure to which parallel spins first relaxed. With the two compared states relaxed and with the full k-points, this state lies 7.2 meV per Ce below parallel spins. The list leaves out further states, from −230 up. In the list, the state at 0 is a metal.", "Parallel spins gain 264 meV per Ce on leaving the crystal's symmetry, under which the electrons share a degenerate level's orbitals equally. That comes from filling some of those orbitals rather than others, together with the distortion, and mostly from the filling if the atoms hardly move. The comparison of the orders allows for it.", "Spin–orbit coupling, which the search of orders leaves out, splits an f shell's levels by itself, so the real crystal may gain nothing by distorting.", "The list is from before parallel spins gained 264 meV per Ce, so its differences hold much of that gain, and aren't couplings of the spins."]}}